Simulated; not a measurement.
{"formula": "Al6Ge5", "space_group": "R-3c", "property": "point defect", "of": {"defect": "Ge vacancy", "site": ["Ge", "18e", 0.3498, 0, 0.25]}, "method": {"name": "r²SCAN supercell at one k-point, searched from several starting structures in PBEsol, corrected for its size, and set against HSE06's band edges", "program": "VASP 6.6.1, with our DFT code for the band edges and the permittivity, and pydefect 0.10.1 for the correction", "known_error": "This sort of defect wasn't checked systematically, but donors' levels deeper than 0.1 eV were 0.4 eV from measured ones on average, and anion vacancies' 0.6 eV; formation energies were 0.5 eV off for Schottky and Frenkel pairs, nearly all in halides, and a like calculation of neutral oxygen vacancies was 0.8 eV off."}, "caution": "Some of these results are doubtful; see the notes after them.", "structure": {"cell": {"a": 11.456, "c": 11.665}, "sites": [["Al", "36f", 0.0763, 0.2388, 0.4091], ["Ge", "12c", 0, 0, 0.1435], ["Ge", "18e", 0.3498, 0, 0.25]], "relaxed_in": "r²SCAN", "starting_structure": "a calculated one from the Materials Project"}, "values": {"host_band_gap_eV": 0.83, "stable_charges": [0, -1, -2, -3, -4], "transition_levels": [{"charges": "0/-1", "above_valence_band_eV": 0.37, "below_conduction_band_eV": 0.46}, {"charges": "-1/-2", "above_valence_band_eV": 0.49, "below_conduction_band_eV": 0.33}, {"charges": "-2/-3", "above_valence_band_eV": 0.65, "below_conduction_band_eV": 0.18}, {"charges": "-3/-4", "above_valence_band_eV": 0.77, "below_conduction_band_eV": 0.05}], "formation_energy_with_fermi_level_at_valence_band_top_eV": {"+2": 2.26, "0": 2.1, "-1": 2.47, "-2": 2.96, "-3": 3.61, "-4": 4.38}, "formation_energy_with_fermi_level_in_mid_gap_eV": 2.06, "growth_for_these_energies": {"favours_the_defect": "most", "chemical_potentials_from_elements_at_0_K_eV": {"Ge": 0.0}, "in_equilibrium_with": ["the phases into which the crystal would decompose, in its place", "elemental Al"]}, "unpaired_electrons": {"0": 0, "-1": 1, "-2": 0, "-3": 1, "-4": 0}, "capture_of_a_carrier": {"charge_before": 0, "captures": "electron", "zero_phonon_line_eV": 0.46, "relaxation_energy_eV": 0.13, "mean_phonon_energy_meV": 24, "huang_rhys_factor": 5.5, "classical_barrier_to_nonradiative_capture_eV": 0.2, "emission_peak_if_radiative_eV": 0.33, "emission_width_at_300_K_eV": 0.2}}, "ground_state": {"method": "r²SCAN", "program": "our DFT code", "energy_above_hull_meV_per_atom": 47, "magnetic_order": "none"}, "notes_on_the_results": {"notes": ["Charges from +2 to −4 were calculated, in a supercell of 66 atoms whose images lie 11.5 Å apart. There, at one mean-value k-point, away from Γ, VASP relaxed 19 defect structures with PBEsol, and then, with r²SCAN, the best at each charge that the defect held. A relaxation stops, often at its first step in the second functional, once it is predicted to gain under 4 meV more in the first or 8 meV in the second, and that gain is counted. One that runs out of steps may have up to 50 meV left. The size correction (after Kumagai and Oba) uses a static permittivity of 32 to 49 by axis. Of two sites it is on the one that is lowest at a charge of 0, by 0.29 eV in PBEsol. Its other charges were started only there, and on another site its levels may differ.", "Aligned by the mean electrostatic potential, HSE06's valence-band top lies 0.13 eV below r²SCAN's, and its conduction-band bottom 0.03 eV above r²SCAN's, whose gap is 0.67 eV with the supercell's settings. Unless it is said below, a deep level stays put while those edges move, so its depth changes by that edge's shift.", "No positive state was found to be stable in the gap (though the crossing (+2/0) lies only 0.08 eV inside the valence band).", "At a charge of 0, its 6 nearest Al (at first 2.55 to 2.63 Å away) move by up to 0.2 Å outwards and 0.6 Å inwards. At a charge of −1, with one unpaired electron and 39% of the atoms' spin on one Ge and two Al, its 6 nearest Al (at first 2.55 to 2.63 Å away) move by up to 0.7 Å inwards. At a charge of −2, one Al atom nearby moves 1.0 Å towards the site, and then has 2 Ge at 2.58 to 2.69 Å and 4 Al at 2.72 to 2.79 Å, while one other Al atom moves 0.7 Å towards the site. At a charge of −3, with one unpaired electron and 39% of the atoms' spin on three Ge and one Al, one Al atom nearby moves 1.0 Å towards the site, and then has 2 Ge at 2.58 to 2.71 Å and 4 Al at 2.69 to 2.74 Å, while one other Al atom moves 0.8 Å towards the site. At a charge of −4, one Al atom nearby moves 1.0 Å towards the site, and then has 2 Ge at 2.56 to 2.68 Å and 4 Al at 2.68 to 2.78 Å, while 2 other Al atoms move 0.5 to 0.9 Å towards the site.", "At a charge of +2 it or the atoms near it can rearrange, but the best such structure that was found misses being stable by 0.15 eV where it comes nearest: its 6 nearest Al (at first 2.55 to 2.63 Å away) move by up to 0.2 Å outwards and 0.3 Å inwards.", "These energies put the crystal 47 meV per atom above its competing phases of other formulas, so it is taken as level with them, which narrows the chemical potentials' range or fixes them.", "At a charge of 0 the defect can capture an electron from the conduction-band bottom, which frees 0.46 eV. The atoms then move, by 2.3 amu^½ Å in mass-weighted distance, and give 0.13 eV to phonons, so the emission peaks at 0.33 eV. By the forces that set off that motion, the phonons' mean energy is 24 meV, and so the Huang–Rhys factor is 5.5. That makes the band 0.13 eV wide at half its height in the cold, and 0.20 eV at 300 K. The two states' parabolas cross 0.20 eV up, which is the classical barrier to capture without light. Any error in HSE06's gap passes into these energies. Stiff modes rule the phonons' mean energy, so the Huang–Rhys factor is a lower bound. In our tests in GaN, this method's emission peaks were 0.15 to 0.9 eV too low.", "That near the conduction-band bottom, and at so high a charge, (−2/−3) and (−3/−4) may not lie in the gap at all, given the error of the correction for the cell's size.", "The charges −1, −2 and −3 are stable by 0.08 eV at most, which is within this method's error, so they may not all be stable. Only the nearest neighbours are listed, so longer bonds may be left out.", "The remaining notes are on the crystal's structure and ground state.", "At its size, the gap in r²SCAN is typically 20 to 40% too narrow, by our tests, and can be under half the real one."]}, "run_times": {"this_property": ["Our DFT code, r²SCAN single point (22 atoms, 3×3×3 k-mesh): 7 s on 4 vCPUs (AMD EPYC).", "Our DFT code, HSE06 single point with band energies (22 atoms, 54 k-points, bands at 6 k-points): 5.0 min on 16 vCPUs (AMD EPYC).", "Our DFT code, r²SCAN single point with band energies (22 atoms, 54 k-points, bands at 4 k-points): 11 s on 4 vCPUs (AMD EPYC).", "Our DFT code, r²SCAN DFPT Γ-point phonons, permittivity and Born charges with their ground state (22 atoms, 54 k-points, 250-point k-mesh for the density and further k-points of its own for the field's response): 2.5 min on 16 vCPUs (AMD EPYC).", "pydefect, finite-size charge corrections, 23 runs: 2 to 3 s each on 4 vCPUs (AMD EPYC), summing to 58 s.", "Its runs, timed or not, include those on the perfect crystal, and any on an element, but not those behind its hull of competing phases."]}}